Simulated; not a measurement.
{"formula": "CsCeSeS", "space_group": "P-6m2", "property": "effective masses", "method": {"name": "r²SCAN+rVV10 without spin–orbit coupling or phonons, as the bare bands' conductivity masses, averaged over each edge's carriers at 300 K", "program": "The DFT code and BoltzTraP2 26.3.1", "known_error": "We have no test on magnets or on bands as narrow as its holes', whose masses depend strongly on the functional, and whose real carriers often hop as small polarons."}, "notes": ["A carrier's mass is the harmonic mean over directions.", "The distance to the next band is the least at one k-point, among the states within 0.1 eV of the edge.", "A density-of-states mass is that of one band with both spins which would hold as many carriers.", "Spin–orbit coupling splits a degenerate valence top, and can make the holes' density-of-states mass lighter.", "The moments are held in their order, which a real crystal may have lost at 300 K. Another order, even of nearly the same energy, can halve or double a heavy mass.", "Values are capped at 50 mₑ. A heavier mass is only rough, and the interpolation's noise can make it far too light.", "The remaining notes are on the crystal's structure and ground state.", "r²SCAN leaves the 4f electron of trivalent Ce at the Fermi level, which can make an insulator a metal. A partly filled 4f shell has several states in r²SCAN, and a calculation can end in one that is up to 0.1 eV per atom above the lowest.", "Beside the open 4f shell of trivalent Ce, Eu or Yb, the gap in r²SCAN+rVV10 usually opens at the 4f levels, and was 4 to 8 times too narrow in our tests on five oxides.", "r²SCAN+rVV10 can choose the wrong magnetic order, or give one to a crystal that really has none."], "caution": "Some of these results are doubtful; see the notes after them.", "structure": {"cell": {"a": 4.326, "c": 16.322}, "sites": [["Cs", "1a", 0, 0, 0], ["Cs", "1d", "1/3", "2/3", 0.5], ["Ce", "2i", "2/3", "1/3", 0.2422], ["Se", "2g", 0, 0, 0.3425], ["S", "2h", "1/3", "2/3", 0.1525]], "relaxed_in": "r²SCAN+rVV10", "starting_structure": "a calculated one from the Open Quantum Materials Database"}, "values": {"electron_mass_mₑ": 1.3, "electron_masses_by_direction_mₑ": {"in the ab plane": 1.5, "along c": 1.1}, "electron_density_of_states_mass_mₑ": 1.4, "effective_density_of_conduction_states_at_300_K_per_cm3": 4.1e+19, "conduction_bottom_at": "M", "distance_to_the_next_conduction_band_of_its_spin_eV": 0.07, "distance_to_the_conduction_bottom_of_the_other_spin_eV": 0.14, "hole_mass_mₑ": 43, "hole_masses_by_direction_mₑ": {"in the ab plane": 29, "along c": "over 50"}, "hole_density_of_states_mass_mₑ": 21, "effective_density_of_valence_states_at_300_K_per_cm3": 2.5e+21, "valence_top_at": "K", "distance_to_the_next_valence_band_of_its_spin_eV": 0.0, "distance_to_the_valence_top_of_the_other_spin_eV": 1.77}, "ground_state": {"method": "r²SCAN+rVV10", "program": "dft", "energy_above_hull_meV_per_atom": 3, "magnetic_order": "ferromagnetic", "kind_of_order_is_decided_in_this_method": false}, "notes_on_the_results": {"notes": ["Holes, whose edge lies at K: 28.9 mₑ in the ab plane and 11000 along c, with a harmonic mean of 43.3. Their density-of-states mass, that of one band with both spins which would hold as many carriers as all their valleys do, is 21.2 mₑ. Two bands of one spin meet at the edge, to within 5 meV. The other spin's edge lies about 1.77 eV lower.", "The gap of these bands, 0.79 eV, is well under HSE06's, 2.96, so their edges may be other states than the real ones, or have other shapes.", "The conduction band may be cerium's 4f, which r²SCAN misplaces.", "The remaining notes are on the crystal's structure and ground state.", "The magnetic order is undecided, since the lowest states are too close to rank with confidence.", "The gap depends on the order: in r²SCAN+rVV10 and on the same k-points, another state, with opposed spins and no net moment, has a gap that is 0.08 eV wider."]}, "run_times": {"this_property": ["r²SCAN+rVV10 single point with band energies, 6 runs (8 atoms, 432 k-points, spin-polarised): from 49 s (bands at 1 k-point) to 3.5 min (bands at 320 k-points) on 16 vCPUs (Intel Xeon), summing to 9.7 min.", "BoltzTraP2, band interpolation and Boltzmann transport (8 atoms, 12 bands, 115 irreducible k-points): 8 s on 4 vCPUs (AMD EPYC).", "Together these used 2.6 vCPU-hours."]}}